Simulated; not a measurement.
{"film": "amorphous In–Ga oxide (In:Ga = 1:2)", "defect": "one H in an oxygen vacancy", "method": "Plane-wave PAW DFT in VASP 6.6.1, with the potentials In_d, Ga_d_GW, Zn, O and H, at 450 eV, in a periodic amorphous cell of about 72 metal atoms, made self-consistent at the one k-point (¼, ¼, ¼). Each run begins with a rough one in PBEsol, which in a charged cell gives a BRMIX warning, as it starts from neutral atoms. Every run is a single point at a structure that r²SCAN relaxed in our DFT code, in a cell that a learned potential had quenched. A defect's structure is a minimum from a search about one site. It needn't be the lowest there, nor its charge the stable one. The cell has one defect for about 100 O, and a uniform background cancels any charge. Its O are matched to the perfect film's by the least movement, which also names any vacant site, and a distance from the defect is from the nearest of that site and its H. r²SCAN and LAK are meta-GGAs, and HSE06 is a screened hybrid. A quadrupole coupling, as NMR sees it, is C_Q = eQV_zz/h, where V_zz is the largest principal value in size of the electric field gradient at the nucleus, with the atoms at rest and no spin. η is that tensor's asymmetry, from 0 to 1, and near 1 the sign of C_Q means little. Q is 2.85783 for ²H, −25.58 for ¹⁷O, 772 for ¹¹⁵In, 107 for ⁷¹Ga and 122 for ⁶⁷Zn, in mb (Pyykkö, Mol. Phys. 116, 1328, 2018), the last good to 8%. The cores are frozen, so their polarisation is left out. The atoms described are any H, any hydroxyl's O, the nearest metal to any H on metal and, where electrons are trapped, the nearby metal or pair of metals whose spheres gain most s electrons in r²SCAN. Beside an H, those must also match the metals that hold the electrons in our DFT code. If that leaves no O or no metal, the most changed one is added, which is that within 4 Å whose 1s level the defect moves most, up or down. In, Ga and Zn count as bonded to O within 2.65, 2.35 and 2.5 Å, and to H within 2.45, 2.2 and 2.25, and H to O within 1.3.", "film's_making": "The film is modelled by 8 cubic, periodic and stoichiometric cells of 180 atoms, with no surface and no hydrogen of their own. A learned potential cooled each from a melt, at 10 K/ps from 1,900 to 700 K, at no pressure. r²SCAN relaxed the cells to zero pressure, though a cube keeps a shear stress of about 1 GPa, and aged them: it put a vacancy (neutral, and +2) or a proton at each O, or a hydride beside each metal atom, relaxed, undid that and relaxed again, and kept any form that was over 0.04 eV lower with no O–O or metal–metal bond. A wider search can still find lower ones. A sputtered or ALD film isn't made so, and its structure may differ.", "known_errors": "Against PySCF's r²SCAN with all electrons in 11 small molecules, the gradients at In, Ga and Zn were on average 10 to 12% too small with the usual potentials, and 2 to 4% with semicore ones, which free the next s and p shells. With either they were about 4% too small at O, and 3% too large at H. In four cells of amorphous InGaZnO₄, semicore potentials raised In's by 10%, Ga's by 9% and Zn's by 4%. No value here is corrected for that. In five defects' cells with the usual potentials, a cutoff of 600 eV or four k-points moved an element's in r²SCAN by under 1% on average. No larger cell was tried, and no second code has repeated a film.", "lab_check": "Against seven measured couplings of Zn, Ga and O in crystalline oxides and hydroxides, r²SCAN's median miss was 20%, which misses our bar of 15%, LAK's 20% and HSE06's 18%. r²SCAN's were 20 to 26% too small at three Ga, 43% at the one Zn, and up to 17% too large at three O. With semicore potentials, which we tried afterwards, its median miss was 18%. We found none at In or H, or in a film.", "series": "Quadrupole couplings: single H atoms in oxygen vacancies in amorphous In–Ga oxide (In:Ga = 1:2)", "cell": {"name": "cell 6, site 160", "atoms_with_no_defect": "In24 Ga48 O108", "side_Å": 13.07, "film's_density_g/cm³": 5.82}, "charge": "−1", "hydrogen_is": "H on metal", "metals_about_the_vacant_site_in_the_perfect_film": "InGa3", "atoms_within_4_Å_of_the_defect_or_described_below,_by_their_numbers_in_this_cell,_xyz_in_Å": "the vacant site: 1.98 0.94 0.62; H 179: 0.00 0.00 0.00; Ga 47: 1.27 1.36 2.01; Ga 64: 1.66 2.27 -0.41; In 23: 1.07 -1.31 -0.61; In 2: -1.20 0.85 -1.52; Ga 52: 4.28 0.99 0.85; O 132: 0.45 -0.15 -2.44; O 170: -2.50 -0.29 0.11; O 163: -0.48 0.90 2.33; O 141: -0.22 2.51 -0.55; O 104: -0.51 -2.57 0.51; O 120: 4.19 1.13 -0.95; Ga 42: -2.14 0.75 1.58; O 89: 3.95 2.16 2.21; O 110: 1.98 -1.83 1.32; O 127: 2.12 0.44 3.44; O 121: 2.59 3.87 0.14; O 74: 1.39 3.20 2.59; Ga 48: -2.26 -2.11 0.20; O 156: 3.03 -1.39 -1.35; O 112: 2.12 2.36 -2.29; Ga 27: 3.08 3.77 1.93; O 81: 4.77 -0.63 1.52; O 138: -2.22 -0.74 -2.53; Ga 65: 0.60 -2.83 1.98; O 99: 0.51 -2.66 -2.26; Ga 39: -0.78 -1.66 -3.23; Ga 46: 4.07 -0.18 -2.40; Ga 37: 1.05 1.28 -3.50; O 93: -3.07 2.21 0.98; O 83: -0.64 2.04 -3.35", "about_this_form": ["A wider search in r²SCAN has since found a lower form at this site and charge.", "Its H is bonded as at charge +1, and metals nearby trap the two further electrons. Except in Ga-rich films with no In, such forms nearly always lie over their site's form at +1 in HSE06, even with the Fermi level at the conduction edge."], "nuclei": [{"nucleus": "²H of atom 179", "is": "an H on metal", "neighbours_(and_how_many_O_each_metal_has)": "In at 1.80 Å (5 O), In at 2.11 Å (6 O); nearest O at 2.49 and 2.52 Å", "C_Q_MHz": {"r²SCAN": 0.047, "LAK": 0.049, "HSE06": 0.048}, "η": {"r²SCAN": 0.42, "LAK": 0.41, "HSE06": 0.42}}, {"nucleus": "¹⁷O of atom 132", "is": "the most changed O within 4 Å", "neighbours_(and_how_many_O_each_metal_has)": "Ga at 1.87 Å (5 O), Ga at 2.10 Å (5 O), In at 2.14 Å (6 O), In at 2.26 Å (5 O)", "from_the_defect_Å": 2.49, "in_the_perfect_film": "Ga at 2.00 Å (5 O), In at 2.08 Å (6 O), In at 2.10 Å (6 O)", "moved_from_there_Å": 0.9, "in_the_perfect_film_in_r²SCAN": {"C_Q_MHz": -3.71, "η": 0.6}, "C_Q_MHz": {"r²SCAN": -2.53, "LAK": -2.46, "HSE06": -2.58}, "η": {"r²SCAN": 0.14, "LAK": 0.14, "HSE06": 0.15}}, {"nucleus": "¹¹⁵In of atom 23", "is": "the nearest metal to an H on metal", "neighbours": "O at 2.10, 2.19, 2.20, 2.26 and 2.30 Å; H at 1.80 Å; nearest metal Ga at 3.03 Å", "from_the_defect_Å": 1.8, "in_the_perfect_film": "O at 2.07, 2.08, 2.12, 2.21, 2.32 and 2.54 Å; nearest metal Ga at 3.01 Å", "moved_from_there_Å": 0.26, "in_the_perfect_film_in_r²SCAN": {"C_Q_MHz": 287, "η": 0.55}, "C_Q_MHz": {"r²SCAN": -250, "LAK": -250, "HSE06": -259}, "η": {"r²SCAN": 0.75, "LAK": 0.76, "HSE06": 0.77}}, {"nucleus": "⁷¹Ga of atom 64", "is": "a metal with a share of the trapped electrons", "neighbours": "O at 1.90, 1.93 and 1.94 Å; nearest metal Ga at 2.62 Å", "from_the_defect_Å": 1.71, "in_the_perfect_film": "O at 1.86, 1.87, 1.90 and 1.94 Å; nearest metal Ga at 3.00 Å", "moved_from_there_Å": 0.29, "s_electrons_gained_in_r²SCAN": 0.12, "in_the_perfect_film_in_r²SCAN": {"C_Q_MHz": 15.4, "η": 0.75}, "C_Q_MHz": {"r²SCAN": 17.5, "LAK": -18.6, "HSE06": 18.3}, "η": {"r²SCAN": 0.96, "LAK": 0.96, "HSE06": 0.97}}, {"nucleus": "⁷¹Ga of atom 47", "is": "a metal with a share of the trapped electrons", "neighbours": "O at 1.84, 1.90 and 1.93 Å; nearest metal Ga at 2.62 Å", "from_the_defect_Å": 1.62, "in_the_perfect_film": "O at 1.80, 1.83, 1.86 and 1.90 Å; nearest metal Ga at 3.09 Å", "moved_from_there_Å": 0.3, "s_electrons_gained_in_r²SCAN": 0.06, "in_the_perfect_film_in_r²SCAN": {"C_Q_MHz": 9.4, "η": 0.07}, "C_Q_MHz": {"r²SCAN": -12.6, "LAK": -13.7, "HSE06": -13.1}, "η": {"r²SCAN": 0.81, "LAK": 0.75, "HSE06": 0.81}}], "other_atoms_within_4_Å": {"columns": "the atom (and its neighbours), its distance from the defect in Å, C_Q in MHz in the perfect film in r²SCAN, the same here in r²SCAN, LAK and HSE06, and η here in r²SCAN", "rows": ["In 2 (6 O and 1 H, was 6 O) 2.11 127 134 134 140 0.43", "Ga 52 (4 O, was 5 O) 2.30 26.5 30.9 31.4 32.1 0.57", "O 170 (InGa2) 2.52 4.66 -4.13 -3.93 -4.28 0.99", "O 163 (InGa2) 2.55 -4.93 5.43 5.01 5.63 0.79", "O 141 (InGa2) 2.58 4.28 4.77 4.46 4.95 0.58", "O 104 (InGa2) 2.67 5.15 -4.85 -4.58 -5.01 0.91", "O 120 (InGa2) 2.72 3.65 -4.21 -4.01 -4.32 0.95", "Ga 42 (4 O) 2.77 -19.1 -16.5 -16.5 -17.2 0.45", "O 89 (InGa2) 2.81 5.38 5.67 5.43 5.83 0.47", "O 110 (In2Ga) 2.85 5.21 4.99 4.70 5.19 0.11", "O 127 (InGa2) 2.87 5.50 5.71 5.35 5.94 0.54", "O 121 (Ga3) 3.03 5.93 5.22 4.87 5.40 0.17", "O 74 (Ga3) 3.06 5.89 5.53 5.16 5.75 0.28", "Ga 48 (4 O) 3.09 12.8 14.2 14.3 14.9 0.71", "O 156 (InGa2) 3.23 5.07 5.45 5.06 5.70 0.41", "O 112 (Ga3) 3.24 6.30 6.91 6.58 7.09 0.28", "Ga 27 (4 O, was 5 O) 3.31 16.0 -14.2 -14.3 -14.7 0.71", "O 81 (InGa2) 3.32 5.70 5.80 5.42 6.03 0.22", "O 138 (In2Ga) 3.45 4.91 -4.21 -4.00 -4.37 0.97", "Ga 65 (4 O) 3.51 23.7 26.1 26.1 27.0 0.52", "O 99 (InGa2) 3.52 -4.66 -4.52 -4.24 -4.67 0.71", "Ga 39 (5 O, was 4 O) 3.72 -9.6 -7.1 -7.2 -7.5 0.31", "Ga 46 (5 O) 3.83 -16.4 -16.5 -16.6 -17.0 0.92", "Ga 37 (5 O) 3.87 22.1 12.4 12.4 12.7 0.88", "O 93 (Ga3) 3.91 5.69 5.59 5.22 5.78 0.53", "O 83 (InGa2) 3.97 -5.72 -5.44 -5.11 -5.60 0.61"]}, "run_times": ["r²SCAN ground state, with core levels and field gradients, in VASP, 2 runs (180 atoms): 677 to 742 s each on 16 vCPUs (AMD EPYC, Intel Xeon).", "LAK ground state, with core levels and field gradients, in VASP (180 atoms): 927 s on 16 vCPUs (AMD EPYC).", "HSE06 ground state, with core levels and field gradients, in VASP (180 atoms): 3,309 s on 16 vCPUs (AMD EPYC)."]}